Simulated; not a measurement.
{"material": "amorphous Ti₅₁Bi₄₉ oxide", "nominal_atomic_percent": {"Bi": 17.79, "O": 63.7, "Ti": 18.51}, "how_its_cells_were_made": "The learned potential PET-MAD-S 1.6 cooled 6 melts of about 101 atoms (starting temperature 3500 to 3800 K) at 77 to 83 K/ps, with its pressure corrected to DFT's, to 45% of their starting temperature, and then to 300 K in a few ps. VASP, in r²SCAN+rVV10 without spin, then relaxed each glass's atoms and volume at 0 K. Springs kept the hot anions from pairing. So fast a quench leaves more disorder than a real glass has, and the composition may really crystallise or unmix.", "cells": 6, "density": {"method": "The volume that VASP's r²SCAN+rVV10 gave after the learned potential's quench.", "known_error": "It was 4% from the measured density (root mean square) in 45 oxide glasses and dense films.", "g_per_cm3": 6.67}, "thermal_conductivity": {"method": "Calculated by the harmonic theory of Allen and Feldman, in r²SCAN+rVV10 without spin, by our plane-wave PAW DFT code. That relaxed each cell's atoms again at its volume, to 0.003 eV/Å, and found its force constants by perturbation theory, at 500 eV and Γ. They were interpolated to 4×4×4 wavevectors, with the long-ranged forces of the Born charges. A mode's diffusivity sums its couplings to the others by the heat flux, and we gave that sum's delta function a Gaussian's standard deviation of 0.99 to 1 meV, which is four spacings of the lower half of the modes. The modes have Bose–Einstein statistics, and the structure is frozen at every temperature. Anharmonicity, the long free paths of sound waves, any electrons' heat and a film's interfaces are left out.", "known_error": "It usually reads low, and it failed its check on films. For about 55 bulk oxide glasses at room temperature, it gave a median 0.8 of the measured value, and 0.65 to 1.1 for eight in ten. About a quarter of those were measured as diffusivities, which we multiplied by our own heat capacities. For 19 oxide and nitride films the median was 0.8 too, but that range was 0.5 to 1.6, and it predicted the changes between one laboratory's films no better than assuming none. In–Zn and In–Ga–Zn oxides read 0.45 to 0.75, and no oxide of Hf or Zr could be checked. Other temperatures are nearly unchecked, and the cold values can be much lower still, as Si₃N₄'s was at 100 K.", "numerical_tests": "In tests on three to fourteen oxide cells each, other k-points, a higher cutoff or HSE06 moved the value at 300 K by under 2%. Twice the atoms moved Al₂O₃'s by 2%, and SiO₂'s by −1 ± 8%. VASP's force constants, with our own sum, agreed within 3% in two cells.", "cautions": ["Some of these results are doubtful; see the notes after them."], "at_300_k_w_per_m_k": 0.73, "its_standard_error_over_the_cells": 0.02, "by_cell_at_300_k_w_per_m_k": {"1": 0.711, "2": 0.719, "3": 0.744, "4": 0.652, "5": 0.757, "6": 0.794}, "thermal_diffusivity_at_300_k_mm2_per_s": 0.315, "by_temperature_w_per_m_k": {"100 K": 0.35, "150 K": 0.494, "200 K": 0.6, "250 K": 0.676, "300 K": 0.73, "400 K": 0.797, "500 K": 0.834, "600 K": 0.856}, "notes_on_the_results": {"cautions": ["In cell 2, some interpolated modes away from Γ are imaginary, and are left out."]}}, "minimum_thermal_conductivity": {"method": "Cahill and Pohl's formula, for comparison, with the speeds of sound from Voigt's averages of VASP's r²SCAN+rVV10 elastic constants. For those a learned potential proposed how the ions follow a strain.", "known_error": "For about 75 oxides and nitrides, the value at 300 K was a median 1.0 times the measured one, and 0.7 to 1.6 for eight in ten. Such cells' Young's moduli average about a fifth under the measured ones, so the speeds are probably a tenth low.", "longitudinal_and_transverse_speeds_km_per_s": [3.9, 2.05], "at_300_k_w_per_m_k": 0.72, "at_high_temperature_w_per_m_k": 0.77}, "thermodynamics": {"method": "Our harmonic sums over the same r²SCAN+rVV10 modes of our DFT code, at constant volume.", "known_error": "They weren't checked against measurements. They leave out anharmonicity, expansion, the glass transition and the configurational entropy.", "heat_capacity_j_per_g_k": {"100 K": 0.16, "150 K": 0.229, "200 K": 0.281, "250 K": 0.319, "300 K": 0.347, "400 K": 0.381, "500 K": 0.401, "600 K": 0.413}, "vibrational_entropy_at_300_k_j_per_k_and_mole_of_atoms": 22.9, "zero_point_energy_mev_per_atom": 62.4}, "vibrations": {"method": "Our sums over the same harmonic r²SCAN+rVV10 modes and Allen–Feldman diffusivities of our DFT code, with the cells pooled. A participation ratio is 1 where all atoms share a mode's energy equally.", "known_error": "They weren't checked against measurements. In four cells of various glasses, VASP's wavenumbers agreed within about 5 cm⁻¹ (root mean square). So small a cell describes the lowest band poorly, and overstates a localised mode's participation ratio.", "columns": ["per cent of the modes", "their mean diffusivity in mm²/s", "per cent of the conductivity at 300 K", "their mean participation ratio at Γ", "per cent of the infrared intensity at Γ, by the Born charges of every cell"], "by_wavenumber_per_cm": {"0 to 50": [4.2, 0.49, 8.3, 0.14, 0.4], "50 to 100": [11.3, 0.28, 12.7, 0.17, 2.0], "100 to 150": [8.4, 0.285, 9.5, 0.35, 4.8], "150 to 200": [8.4, 0.337, 10.8, 0.43, 5.7], "200 to 250": [8.7, 0.351, 11.3, 0.41, 5.8], "250 to 300": [8.1, 0.345, 9.8, 0.4, 7.7], "300 to 350": [7.6, 0.317, 8.1, 0.39, 7.9], "350 to 400": [7.5, 0.301, 7.0, 0.37, 9.6], "400 to 450": [6.7, 0.278, 5.4, 0.33, 8.5], "450 to 500": [5.9, 0.271, 4.3, 0.3, 9.5], "500 to 550": [5.2, 0.277, 3.5, 0.27, 10.1], "550 to 600": [4.1, 0.317, 2.9, 0.27, 8.4], "600 to 650": [3.8, 0.308, 2.4, 0.26, 9.0], "650 to 700": [2.8, 0.311, 1.6, 0.26, 3.7], "700 to 750": [2.5, 0.301, 1.2, 0.23, 3.0], "750 to 800": [2.5, 0.222, 0.8, 0.15, 1.9], "800 to 850": [1.7, 0.154, 0.3, 0.08, 1.8], "850 to 900": [0.4, 0.056, 0.0, 0.05, 0.3]}}, "dielectric_response": {"method": "Perturbation theory in r²SCAN+rVV10 by our DFT code, on a shifted 2×2×2 mesh, with the ions' part from the harmonic modes at Γ. One soft mode can dominate that part in a cell, so these are medians over every cell.", "known_error": "These weren't themselves checked against measurements. In 356 oxide cells both constants were a median 2% above those of a method in VASP, whose static constant erred by about 25% against measured oxides. That one was 1.6 to 1.8 times too high for five of nine films with much La or Zr, and only 0.4 to 0.6 of the four highest measured constants, those of Nb₂O₅, SrTa₂O₆, LaLuO₃ and a bismuth borate.", "electronic_dielectric_constant": 5.45, "static_dielectric_constant": 35.1, "mean_born_charges_e": {"Bi": 4.48, "O": -2.69, "Ti": 4.93}}, "run_times": ["r²SCAN+rVV10 relaxation, perturbation theory with a field and Allen–Feldman sums in our DFT code, 6 runs (99 to 102 atoms): 634 to 828 s each on 16 vCPUs (AMD EPYC)."]}